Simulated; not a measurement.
{"formula": "SrPtSi", "space_group": "P2_13", "property": "electron–phonon coupling and superconductivity", "method": {"name": "Harmonic phonons and their coupling to the electrons by linear response in PBEsol, with spin–orbit coupling, and then the isotropic Eliashberg equations, with an assumed μ* of 0.13, the conventional value (arXiv:cond-mat/9604124), which we take at the phonons' root mean square energy", "program": "dft", "known_error": "In our tests on 11 heavy superconductors it gave 0.4 to 3.4 times the measured transition temperatures, and typically 0.8 times."}, "notes": ["The mesh of phonons stands for a supercell 11 Å wide. The electrons' smearing of 0.4 eV, with which the phonons were calculated, can hide a weak charge-density wave. For the sums over the Fermi surface, the phonons and their coupling were interpolated onto a much denser mesh.", "With an eighth of the points on the mesh for the Fermi surface, λ comes out within 1%. The full mesh's density of states is within 3% of the converged one. The phonons' own mesh wasn't refined. At q = (0.5, 0, 0) and q = (0.5, 0.5, 0.5) in the reciprocal axes of the cell that is given, where a distortion would double the primitive cell, the phonons are merely interpolated, so an instability there could be missed.", "A transition temperature of zero means that none was found down to 0.1 K.", "It's in PBEsol since we don't run r²SCAN's linear response with spin–orbit coupling."], "caution": "Some of these results are doubtful; see the notes after them.", "values": {"electron_phonon_coupling_lambda": 0.17, "lambda_by_the_element_that_moves": {"Sr": 0.04, "Pt": 0.06, "Si": 0.07}, "three_lowest_branches_share_of_lambda_percent": 18, "most_strongly_coupled_share_of_the_zone_that_gives_half_of_lambda_percent": 40, "superconducting_temperature_K": 0.0, "superconducting_temperature_at_other_mu_star_K": {"0.10": 0, "0.16": 0}, "superconducting_temperature_anisotropic_K": 0.0, "sommerfeld_coefficient_with_phonon_enhancement_mJ_per_K2_per_mol_of_formula_units": 1.5, "states_of_both_spins_at_fermi_level_per_eV_per_atom": 0.19, "plasma_energy_eV": 2.5, "root_mean_square_fermi_speed_1e6_m_per_s": 0.54, "coupling_weighted_logarithmic_mean_phonon_energy_meV": 15, "coupling_weighted_root_mean_square_phonon_energy_meV": 23, "lambda_times_mean_square_phonon_energy_meV2": 89, "phonon_energy_below_which_half_of_lambda_lies_meV": 14, "highest_phonon_energy_meV": 50}, "structure": {"cell": {"a": 6.51}, "sites": [["Sr", "4a", 0.1184, 0.1184, 0.1184], ["Pt", "4a", 0.8385, 0.8385, 0.8385], ["Si", "4a", 0.409, 0.409, 0.409]], "relaxed_in": "r²SCAN", "starting_structure": "a calculated one from the Materials Project"}, "ground_state": {"method": "r²SCAN", "program": "dft", "energy_above_hull_meV_per_atom": 0, "magnetic_order": "none"}, "notes_on_the_results": {"notes": ["The values aren't for the structure given, but for the one to which it relaxes again in PBEsol without spin–orbit coupling, where its volume is 1.9% smaller."]}, "run_times": {"this_property": ["PBEsol single point, 2 runs (12 atoms): 5 s (32 k-points) and 15 s (432 k-points) on 4 vCPUs (AMD EPYC).", "PBEsol relaxation (12 atoms, 128 k-points, 5 steps): 14 s on 4 vCPUs (AMD EPYC).", "PBEsol+SOC DFPT electron–phonon coupling with its ground state, Boltzmann resistivity and Eliashberg equations (12 atoms, 108 k-points, 4-point q-mesh, 2,048-point fine k- and q-mesh): 37 min on 60 vCPUs (AMD EPYC).", "Together these used 37 vCPU-hours."]}}